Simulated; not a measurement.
{"formula": "In3AlP4", "space_group": "P-43m", "property": "thermal expansion", "method": {"name": "the quasi-harmonic approximation to first order (Grüneisen's relation), by finite displacements in r²SCAN", "program": "The DFT code for the forces and stresses, with our own scripts for the phonons and their sums", "known_error": "In our test of r²SCAN on 31 insulators without moments, mostly simple and all bonded in three dimensions, the mean coefficient near 300 K was typically 9% from the measured one, and nine in ten were within 20%."}, "notes": ["The phonons are frozen waves at 5 special wavevectors, in supercells of up to 32 atoms, with the crystal pulled and pushed by up to 0.8%.", "The modes and the stiffness are kept as at 0 K, so above 300 K a real crystal's coefficient usually rises further than these do.", "The full quasi-harmonic approximation, which lets the crystal soften as it swells and here, as a simplification, takes each frequency as a straight line in the strain, tends to overshoot in insulators.", "The listed modes are at the volume of 0 K, and their Grüneisen parameters are for pressure from all sides. A single mode's is less sure than a group's, above all at a low frequency.", "Left out are defects, melting and other changes of phase, and any anharmonicity beyond the modes' shift with strain.", "A mean coefficient is over the directions, and at one temperature unless a range is named. The bulk moduli are Reuss's bound. Those at 0 and 300 K are the static lattice's at those temperatures' volumes, so they have only the softening that comes from swelling. The modes are grouped by frequency, and their Grüneisen parameters are weighted by heat capacity. Those, the thermal pressures and any compliances are at the volume of 0 K with zero-point motion, and the mean coefficient is the thermal pressure over three times the modulus there.", "Wavevectors q are in the reciprocal axes of the conventional cell.", "The remaining notes are on the crystal's structure and ground state.", "The gap in r²SCAN is typically 20 to 30% too narrow, by our tests."], "structure": {"cell": {"a": 5.793}, "sites": [["In", "3c", 0, 0.5, 0.5], ["Al", "1a", 0, 0, 0], ["P", "4e", 0.2386, 0.2386, 0.2386]], "relaxed_in": "r²SCAN", "starting_structure": "a calculated one from the Alexandria database"}, "values": {"mean_linear_expansion_at_300_K_1e-6_per_K": 4.6, "mean_linear_expansion_by_temperature_1e-6_per_K": {"100 K": 1.0, "200 K": 3.5, "300 K": 4.6, "400 K": 5.0, "500 K": 5.3, "700 K": 5.5, "1000 K": 5.6, "1300 K": 5.6}, "mean_linear_expansion_from_300_to_1000_K_1e-6_per_K": 5.4, "fully_quasi_harmonic_expansion_at_300_K_1e-6_per_K": 4.7, "mean_gruneisen_parameter_at_300_K": 0.67, "mean_frequency_by_third_of_the_modes_cm-1": {"lowest": 81, "middle": 250, "highest": 357}, "gruneisen_parameter_by_third_of_the_modes": {"lowest": -0.2, "middle": 1.1, "highest": 1.4}, "part_of_mean_expansion_by_third_of_the_modes_1e-6_per_K": {"lowest": -0.6, "middle": 2.4, "highest": 2.8}, "thermal_pressure_at_300_K_MPa_per_K": 1.0, "zero_point_swelling_percent_of_volume": 0.42, "volume_at_300_K_Å3_per_atom": 24.46, "density_at_300_K_g_per_cm3": 4.2, "static_bulk_modulus_GPa": 74, "bulk_modulus_at_0_K_GPa": 72, "bulk_modulus_at_300_K_GPa": 72, "heat_capacity_at_constant_pressure_at_300_K_J_per_K_mol_atoms": 22.2, "specific_heat_at_300_K_J_per_g_K": 0.358, "calculated_wavevectors": [{"at": "q = (1/4, 0, 0)", "percent_of_zone": 12.5, "modes_as_cm-1_and_gruneisen_parameter": [[44, 0.0], [44, 0.0], [68, 1.1], [75, -0.9], [75, -0.9], [78, -0.6], [106, -0.3], [106, -0.3], [106, -0.2], [216, 0.89], [223, 0.92], [223, 0.92], [307, 1.28], [307, 1.28], [307, 1.31], [314, 1.35], [320, 1.38], [320, 1.38], [334, 1.17], [342, 1.2], [342, 1.26], [387, 1.64], [387, 1.64], [419, 1.39]]}, {"at": "q = (1/4, 1/4, 0)", "percent_of_zone": 25.0, "modes_as_cm-1_and_gruneisen_parameter": [[45, -0.5], [61, 0.1], [74, -0.8], [82, -0.5], [83, -0.2], [94, 0.7], [96, -0.4], [109, -0.1], [123, 0.4], [209, 0.87], [212, 0.91], [220, 0.9], [304, 1.3], [306, 1.31], [311, 1.34], [311, 1.26], [317, 1.34], [319, 1.38], [340, 1.19], [343, 1.18], [344, 1.25], [386, 1.65], [388, 1.63], [417, 1.43]]}, {"at": "q = (1/2, 1/4, 0)", "percent_of_zone": 25.0, "modes_as_cm-1_and_gruneisen_parameter": [[67, -0.3], [69, -0.4], [76, -0.1], [81, -0.2], [84, 0.0], [96, 0.0], [110, 0.2], [116, 0.2], [131, 1.0], [194, 0.82], [209, 0.88], [214, 0.87], [303, 1.3], [306, 1.32], [307, 1.33], [314, 1.28], [316, 1.36], [319, 1.32], [343, 1.16], [343, 1.19], [347, 1.25], [384, 1.66], [384, 1.66], [417, 1.45]]}, {"at": "q = (1/2, 1/4, 1/4)", "percent_of_zone": 25.0, "modes_as_cm-1_and_gruneisen_parameter": [[61, -0.8], [67, -0.8], [72, -0.1], [73, -0.2], [82, -0.3], [94, -0.2], [96, -0.1], [111, 0.2], [145, 0.9], [203, 0.81], [210, 0.85], [216, 0.83], [304, 1.3], [306, 1.33], [308, 1.33], [310, 1.31], [314, 1.34], [325, 1.3], [340, 1.19], [342, 1.21], [344, 1.25], [386, 1.64], [387, 1.64], [412, 1.48]]}, {"at": "q = (1/2, 1/2, 1/4)", "percent_of_zone": 12.5, "modes_as_cm-1_and_gruneisen_parameter": [[61, -1.0], [63, -0.9], [69, -0.7], [69, -0.7], [76, -0.2], [89, -0.4], [89, -0.4], [99, 0.0], [153, 0.8], [213, 0.82], [213, 0.82], [218, 0.76], [302, 1.33], [307, 1.27], [309, 1.34], [309, 1.34], [310, 1.34], [331, 1.31], [339, 1.26], [340, 1.22], [340, 1.22], [389, 1.62], [389, 1.62], [406, 1.52]]}]}, "ground_state": {"method": "r²SCAN", "program": "dft", "energy_above_hull_meV_per_atom": 9, "magnetic_order": "none"}, "notes_on_the_results": {"notes": ["As a check, a set that samples the zone more coarsely (2 special wavevectors, in supercells of up to 32 atoms) gives a mean coefficient of 4.6 × 10⁻⁶/K and a mean Grüneisen parameter of 0.66, both at 300 K. Both sets were chosen by the learned potentials PET-OMAD and PET-MAD, which give 3.6 and 4.6 × 10⁻⁶/K for the mean coefficient at 300 K, on structures that the potentials relaxed and DFT didn't.", "In the coarser set of wavevectors, the Grüneisen parameters of the groups of modes differ by up to 0.01, and their mean frequencies by up to 1%.", "Modes with a negative Grüneisen parameter cancel 15% of what the rest adds to the mean coefficient. In the coarser set that share is 15%.", "In DFT the crystal has no imaginary mode at the wavevectors that were calculated for these numbers, near the volume that zero-point motion gives it. It is stable throughout the zone in the learned potentials PET-OMAD, PET-MAD and PET-OMat, on structures that the potentials relaxed and DFT didn't.", "A separate calculation of its harmonic spectrum, by frozen waves, found no imaginary mode at its own wavevectors."]}, "run_times": {"this_property": ["The learned potential PET-OMAD, relaxation, and quasi-harmonic phonons in supercells (8-atom unit cell): 42 s on 4 vCPUs (AMD EPYC).", "The learned potential PET-MAD, relaxation, and quasi-harmonic phonons in supercells (8-atom unit cell): 98 s on 4 vCPUs (AMD EPYC).", "The learned potential PET-OMat, relaxation, and quasi-harmonic phonons in supercells (8-atom unit cell): 48 s on 4 vCPUs (AMD EPYC).", "r²SCAN single point, 8 runs (8 atoms, 108 k-points): 6 to 9 s each on 4 vCPUs (AMD EPYC), summing to 59 s.", "r²SCAN single point, 58 runs (32 atoms): from 16 s (32 k-points) to 33 s (48 k-points, 525 eV cutoff) on 16 vCPUs (AMD EPYC), summing to 21 min.", "Together these used 6.0 vCPU-hours."]}}